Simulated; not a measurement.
{"material": "amorphous Sc₀.₇Hf₀.₃O₁.₄₁N₀.₁₆ on GaN", "family": "amorphous insulators on GaN and silicon carbide", "design": {"channel": "GaN", "host": "Sc", "guest": "Hf", "share": 0.3, "nitrogen": 0.1}, "what": "band alignment of amorphous Sc₀.₇Hf₀.₃O₁.₄₁N₀.₁₆ on GaN(0001)", "method": "The line-up is the mean of 10 stacks in r²SCAN, and the insulator's edges are the median of 6 vibrating cells in dielectric-dependent PBE0. All were quenched with the learned potential PET-MAD. The channel's edges are HSE06's, with spin–orbit coupling. The code is our DFT code, but for the channel's lattice and spin–orbit shift and the permittivity, which are VASP's. The interfaces are abrupt, with no interlayer. A stack has a gap if r²SCAN gives it over 0.3 eV at its one k-point. The others are averaged in, and the barriers are unsound if they are the majority. The optical permittivity is from r²SCAN in VASP.", "check_against_measurements": {"summary": "Barriers for holes were compared with 18 photoemission values from three groups, mostly of simple oxides on GaN. A change of insulator within one group's values was 0.63 eV off, against 1.03 eV for predicting no change, but among the metal oxides alone it was hardly better than predicting no change. Barriers for electrons failed the same check (1.6 eV off, no better than no change), and oxynitrides, the interface's own dipole and the other properties are unchecked.", "properties": {"barrier for holes": {"bar": "missed, with an error in a change of 0.63 eV, where 0.5 was allowed and predicting no change gives 1.03", "least_change_taken_as_resolved": "0.65 eV"}}, "failed": {"barrier for electrons": "an error in a change of 1.63 eV, against a bar of 0.50 and 1.60 for predicting no change"}}, "known_limit": "Against 12 measured cases on GaN and SiC, ten of this method's conduction edges were within about 0.8 eV, as often high as low. MgO's was about 3 eV too low, and that of an oxide of Al and Ti 1.5 eV too high. So a change in the barrier for electrons between insulators was no better than predicting none.", "caveats": ["By our own rule, a cell is partly crystallised if its cations' strongest Bragg peak is over half a perfect crystal's. Glassy ones have 0.15 to 0.4 of it, and some lie between.", "The hybrid's gaps of these glasses can miss those of real films by about 2 eV either way. Silica's is 9.9 eV against a measured 8.9 (Afanas'ev and Stesmans, 2000), and MgO's barriers on GaN are 2.3 eV for holes and 0.1 for electrons, against a measured 1.2 and 2.8 (Supardan and colleagues, 2019)."], "percent_of_stacks_with_a_gap": 100.0, "channel_gap_ev": 3.154, "values": {"electron_barrier_ev": 1.551, "hole_barrier_ev": 0.215, "insulator_gap_ev": 4.92}, "standard_errors_of_sampling": {"electron_barrier_ev": 0.102, "hole_barrier_ev": 0.098, "insulator_gap_ev": 0.093}, "partly_crystallised_but_counted_with_the_rest": {"stacks": "0 of 10", "cells_of_the_glass": "0 of 6"}, "definitions": "The barrier for holes is the channel's valence edge less the insulator's, and that for electrons is the insulator's conduction edge less the channel's. By our own rule, the glass's valence edge passes over one filled level for every 20 anions, which in oxides usually puts it 0.2 to 0.7 eV under the highest, and with nitrogen can put it further. Its conduction edge passes over up to as many empty levels that are spread over fewer than ten atoms.", "run_times": ["r²SCAN and HSE06 on the channel's crystal in our DFT code (4 atoms): 11 s on 16 vCPUs (Intel Xeon).", "melt, quench and vibrations of the glass with PET-MAD, 6 runs (103 atoms): 2,882 to 3,126 s each on 4 vCPUs (AMD EPYC).", "r²SCAN relaxation of the glass in our DFT code, 6 runs (103 atoms): 151 to 494 s each on 16 vCPUs (AMD EPYC, Intel Xeon).", "levels of the glass in our DFT code, once with HSE06 and twice with dielectric-dependent PBE0, 6 runs (103 atoms): 310 to 1,137 s each on 16 vCPUs (AMD EPYC, Intel Xeon).", "melt and quench of the insulator on the channel with PET-MAD, 10 runs (287 atoms): 1,203 to 3,699 s each on 16 vCPUs (AMD EPYC).", "r²SCAN relaxation of the stack in our DFT code, 10 runs (377 atoms): 446 to 960 s each on 16 vCPUs (AMD EPYC, Intel Xeon)."]}